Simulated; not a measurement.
{"title": "SiHCl₃(g) → SiCl₃* + H*, at an adatom and the nearest rest atom (bare Si and bare Si) on Si(111)-2×2 with adatoms", "sort": "dissociative adsorption", "process": "epitaxy on Si from the vapour, or its doping, pretreatment or contamination", "equation": "SiHCl₃(g) → SiCl₃* + H*", "surface": "Si(111)-2×2 with adatoms: one adatom over a second-layer atom (the T4 site) and one rest atom in each 2×2 unit, as a model of the clean face's larger reconstruction. It is clean. The site is an adatom and the nearest rest atom (Si and Si), which are bare. In the equation, * marks a group on the surface.", "molecules": ["trichlorosilane"], "series": [{"series": "dissociative adsorption, as the reaction changes (crystal: Si; face: (111)-2×2 with adatoms; cover of the other sites: none; at an adatom and the nearest rest atom (bare Si and bare Si))", "what_changes": "the reaction", "here": "SiHCl₃(g) → SiCl₃* + H*"}, {"series": "dissociative adsorption, as the face changes (reaction: SiHCl₃(g) → SiCl₃* + H*; crystal: Si; cover of the other sites: none)", "what_changes": "the face", "here": "(111)-2×2 with adatoms, at an adatom and the nearest rest atom (bare Si and bare Si)"}, {"series": "dissociative adsorption, as the crystal changes (reaction: SiHCl₃(g) → SiCl₃* + H*; face: (111)-2×2 with adatoms; cover of the other sites: none; site: an adatom and the nearest rest atom)", "what_changes": "the crystal", "here": "Si, at an adatom and the nearest rest atom (bare Si and bare Si)"}], "method": {"slab": "The slab has 8 atomic layers, and was built at the bulk's r²SCAN+rVV10 lattice constants. Its lowest two layers are held, as is the underside's ending of H. The top's reconstruction and cover were chosen, and weren't tested against others. For this record DFT relaxed all but the 36 held atoms of the slab's 111 (Si₉₉H₁₂), in a periodic cell of 13.31 by 13.31 Å at 60° (1.54 nm²) that is 30 Å high. Any DFT that went into making the slab beforehand, as for its lattice constants, was done in our DFT code, another plane-wave PAW code.", "dft": "Plane-wave PAW DFT in VASP 6.6.1, with a cutoff of 500 eV, a 2×2 mesh of k-points shifted from Γ by 0.5 and 0.5 of a step, Gaussian smearing of 0.02 eV and a dipole correction. Each gas is one molecule in a box, at the same cutoff. The PAW datasets are VASP's Cl_h, H_GW and Si, whose projectors are applied in real space on slabs. Structures were converged on r²SCAN+rVV10's own forces, to 0.03 eV/Å unless a doubt says otherwise, by our optimiser, in which a learned potential only chooses the next point. Each energy is then a single point from a fresh start, with its total moment held at a whole number. Where a closed shell on a slab had orbitals that polarise easily, or a narrow gap, a start with opposed moments was tried too, and a triplet if that won, if the gap was narrow or, in r²SCAN+rVV10, if one atom had filled and empty levels close together. A molecule with a small gap was tried at other total moments. Other methods began from r²SCAN+rVV10's moments, and on a slab kept an open shell's total. The lowest state is given, and that search can miss a lower one. The values in HSE06-D3(BJ), rev-vdW-DF2 and RPBE are such single points on r²SCAN+rVV10's structures, and not those methods' own minima or saddles. RPBE has no dispersion term, so can put a state that dispersion binds, as it does a large adsorbed molecule, far too high. Short launches in RPBE start each run, seed its spins, and print the charges of r²SCAN+rVV10's orbitals, which they then hold still. Their energies and forces, of which VASP can warn, aren't used.", "search": "Paths were searched with the potential PET-MAD (PET-MAD-S 1.6, learned from r²SCAN without spin), with D3(BJ) added. From 4 choices of reacting atoms it relaxed 106 poses with the bonds half made, tried to climb from 18 of them to saddles, and drove the bonds from 10 other starts, and found 16 paths, repeats included. The choices were of these sorts: SiCl₃ goes to the Si adatom and H to the Si rest atom; SiCl₃ goes to the Si rest atom and H to the Si adatom. 3 of the lowest paths were then tried in DFT. The record gives one that runs downhill from the gas if there is one, and otherwise the lowest, preferring those without side reactions. Each saddle has a negative curvature in DFT, and was followed down on both sides. A lower path, or another reaction altogether, may exist. Any barrier between the gas and the path's start wasn't searched for in DFT.", "zero_point_terms": "They are harmonic, from the vibrations of 16 atoms at and around the reacting bonds, with all the others held. Each is for r²SCAN+rVV10's own states, and needn't suit a method whose value is between others. DFT's are from central differences of 0.03 Å, which soften the turning of an X–H, so that a free H₂'s or HF's reads up to about 200i cm⁻¹. "}, "known_errors": ["This sort of step missed our check against measurements. Against 3 measured activation energies of hydrides' and HCl's sticking on Si(001) and Ge(001), with zero-point terms added and the lowest of our mechanisms for each, r²SCAN+rVV10 was off by 0.33 eV on average (98% of their mean size), and too low in each. On the same structures the error was 0.26 eV (77%) in HSE06-D3(BJ), 0.21 eV (62%) in rev-vdW-DF2, 0.19 eV (57%) in RPBE. An apparent activation energy of sticking is only a rough measure of the saddle's energy from the gas. These checks, and any counts of repeated searches, are from calculations in our DFT code, another code. On our DFT code's structures for 81 cases, VASP's barriers and energies differed from that code's by a mean 0.016 eV in r²SCAN+rVV10 (1.4% of their mean size), by 0.009 eV or less in HSE06-D3(BJ) and RPBE (under 1%), and by 0.031 eV in rev-vdW-DF2 (3%). In the 38 quickest of 64 cases that were repeated whole, r²SCAN+rVV10's values differed by a median 0.013 eV (1%). But three of those searches ended with another path or site, and had values up to fourfold, or 1.5 eV, apart.", "In 94 random steps of this kind, a second search with two to four times the tries found a path more than 0.1 eV lower, or one with no barrier, in 6, where barriers averaged 1.0 eV. Six slower ones hadn't ended, and neither search can find a mechanism that wasn't among its routes.", "In our DFT code, a finer k-mesh moved barriers and reaction energies by under 0.01 eV on average (under 1%), and by 0.17 eV at most.", "Energies are electronic ones, extrapolated to no smearing, with no zero-point, thermal or entropy terms and no spin–orbit coupling. They hold for this slab and coverage, and the slab's size wasn't varied for this case."], "doubts": ["Some of these results are doubtful; see the notes after them."], "reacting_bonds": {"site_and_mechanism": "SiCl₃ goes to the Si rest atom and H to the Si adatom", "bonds_to_form": ["Si112–Si3", "H116–Si110"], "bonds_to_break": ["Si112–H116"], "bonds_free_to_break_or_stay": ["Si110–Si4"]}, "outcome": "One saddle was found on the path.", "values": [{"quantity": "barrier", "definition": "The energy of the saddle less that of the adsorbed complex. The path itself starts 0.03 eV above the latter, and no barrier between those two was calculated.", "eV": {"r²SCAN+rVV10": 0.37, "HSE06-D3(BJ)": 0.35, "rev-vdW-DF2": 0.32, "RPBE": 0.55}, "agreement": "The slab's 3 methods with dispersion span 0.05 eV, or 14% of r²SCAN+rVV10's value.", "zero_point_term_to_add_eV": {"r²SCAN+rVV10": -0.03}}, {"quantity": "saddle's energy from the gas", "definition": "The energy of the saddle less that of the reactants apart. It's negative where the saddle lies below the gas's level.", "eV": {"r²SCAN+rVV10": -0.07, "HSE06-D3(BJ)": -0.25, "rev-vdW-DF2": -0.15, "RPBE": 0.75}, "agreement": "The slab's 3 methods with dispersion agree on the sign, and span 0.18 eV. RPBE, without dispersion, has the opposite sign to r²SCAN+rVV10.", "zero_point_term_to_add_eV": {"r²SCAN+rVV10": -0.03}}, {"quantity": "reverse barrier", "definition": "The energy of the saddle less that of the path's end.", "eV": {"r²SCAN+rVV10": 2.11, "HSE06-D3(BJ)": 2.25, "rev-vdW-DF2": 1.9, "RPBE": 1.93}, "agreement": "The slab's 3 methods with dispersion span 0.35 eV, or 17% of r²SCAN+rVV10's value.", "zero_point_term_to_add_eV": {"r²SCAN+rVV10": -0.05}}, {"quantity": "largest rise", "definition": "Each method's own largest rise from one state to a later one, between the reactants and the products, among the states that it calculated. In r²SCAN+rVV10 it's from the adsorbed complex to the saddle.", "eV": {"r²SCAN+rVV10": 0.37, "HSE06-D3(BJ)": 0.35, "rev-vdW-DF2": 0.32, "RPBE": 0.75}, "agreement": "The slab's 3 methods with dispersion span 0.05 eV, or 14% of r²SCAN+rVV10's value.", "zero_point_term_to_add_eV": {"r²SCAN+rVV10": -0.03}}, {"quantity": "adsorption energy", "definition": "The energy of the adsorbed complex less that of the reactants apart. It's negative where the gas binds, before it reacts. Only places near the reacting sites were searched.", "eV": {"r²SCAN+rVV10": -0.43, "HSE06-D3(BJ)": -0.6, "rev-vdW-DF2": -0.47, "RPBE": 0.2}, "agreement": "The slab's 3 methods with dispersion agree on the sign, and span 0.17 eV, or 40% of r²SCAN+rVV10's value. RPBE, without dispersion, has the opposite sign to r²SCAN+rVV10.", "zero_point_term_to_add_eV": {"r²SCAN+rVV10": 0.0}}, {"quantity": "reaction energy", "definition": "The energy of the path's end less that of the reactants apart. It's negative where the step releases energy. The product is the minimum in which this path ends, and may not be the lowest.", "eV": {"r²SCAN+rVV10": -2.17, "HSE06-D3(BJ)": -2.5, "rev-vdW-DF2": -2.04, "RPBE": -1.19}, "agreement": "The slab's 3 methods with dispersion agree on the sign, and span 0.46 eV, or 21% of r²SCAN+rVV10's value. RPBE, without dispersion, has the same sign as r²SCAN+rVV10.", "zero_point_term_to_add_eV": {"r²SCAN+rVV10": 0.02}}], "rate_constants": {"about": "log₁₀ of rates in s⁻¹ over one saddle at one site, by harmonic transition-state theory. Each takes its method's energies, and r²SCAN+rVV10's quantum vibrations of the atoms that the zero-point terms cover, with those under 50 cm⁻¹ raised to that. The spread is that of the methods with dispersion. It isn't the whole error, since tunnelling, other paths, anharmonic motion and the other atoms' entropy are left out. None is given where a barrier is too low for the theory, or from a molecule that the method binds by under 3kT. They haven't been checked against measurements, and aren't rates of growth or etching.", "tables": [{"of": "From the gas over the saddle. It's for a free site and an ideal gas at 1 Torr, and holds while adsorbed molecules mostly desorb again. None is given where they would mostly fill the site.", "rates": [{"celsius": 400, "log10_per_second": {"r²SCAN+rVV10": 1.2, "HSE06-D3(BJ)": 2.6, "rev-vdW-DF2": 1.8, "RPBE": -4.9}, "spread_in_decades": 1.4}, {"celsius": 600, "log10_per_second": {"r²SCAN+rVV10": 1.3, "HSE06-D3(BJ)": 2.4, "rev-vdW-DF2": 1.7, "RPBE": -3.4}, "spread_in_decades": 1.1}, {"celsius": 800, "log10_per_second": {"r²SCAN+rVV10": 1.4, "HSE06-D3(BJ)": 2.2, "rev-vdW-DF2": 1.7, "RPBE": -2.5}, "spread_in_decades": 0.8}, {"celsius": 1000, "log10_per_second": {"r²SCAN+rVV10": 1.4, "HSE06-D3(BJ)": 2.2, "rev-vdW-DF2": 1.8, "RPBE": -1.8}, "spread_in_decades": 0.8}]}, {"of": "From the adsorbed complex over the saddle. The molecule can desorb instead, so this doesn't rank gases by how readily they react.", "rates": [{"celsius": 400, "log10_per_second": {"r²SCAN+rVV10": 9.2, "HSE06-D3(BJ)": 9.4, "rev-vdW-DF2": 9.5, "RPBE": null}, "spread_in_decades": 0.3}, {"celsius": 600, "log10_per_second": {"r²SCAN+rVV10": 9.8, "HSE06-D3(BJ)": 9.9, "rev-vdW-DF2": 10.1, "RPBE": null}, "spread_in_decades": 0.3}, {"celsius": 800, "log10_per_second": {"r²SCAN+rVV10": 10.2, "HSE06-D3(BJ)": 10.3, "rev-vdW-DF2": 10.4, "RPBE": null}, "spread_in_decades": 0.2}, {"celsius": 1000, "log10_per_second": {"r²SCAN+rVV10": 10.4, "HSE06-D3(BJ)": 10.5, "rev-vdW-DF2": 10.6, "RPBE": null}, "spread_in_decades": 0.2}]}, {"of": "Backwards from the path's end over the saddle.", "rates": [{"celsius": 400, "log10_per_second": {"r²SCAN+rVV10": -2.4, "HSE06-D3(BJ)": -3.4, "rev-vdW-DF2": -0.8, "RPBE": -1.0}, "spread_in_decades": 2.6}, {"celsius": 600, "log10_per_second": {"r²SCAN+rVV10": 1.2, "HSE06-D3(BJ)": 0.4, "rev-vdW-DF2": 2.5, "RPBE": 2.3}, "spread_in_decades": 2.1}, {"celsius": 800, "log10_per_second": {"r²SCAN+rVV10": 3.5, "HSE06-D3(BJ)": 2.9, "rev-vdW-DF2": 4.5, "RPBE": 4.3}, "spread_in_decades": 1.6}, {"celsius": 1000, "log10_per_second": {"r²SCAN+rVV10": 5.0, "HSE06-D3(BJ)": 4.5, "rev-vdW-DF2": 5.9, "RPBE": 5.7}, "spread_in_decades": 1.4}]}]}, "notes": ["HSE06-D3(BJ)'s exact exchange is on VASP's coarser grid (PRECFOCK = Fast). "], "states": {"about": "All of these are r²SCAN+rVV10's, unless a key names another method. An atom's number is its place in the cell, and a bonded neighbour is any atom within about 1.3 times the sum of the covalent radii, which at a saddle can be a mere contact. Energies count from the surface before the step, with any arriving gas far away. An imaginary wavenumber is from DFT's curvature along a direction that the optimiser's model gave, so its size is roughly a lower limit. Stiff vibrations are the harmonic ones above 1300 cm⁻¹, of the atoms around the reacting bonds alone. A slab's gap and edges are those of the whole thin slab at its k-points, surface states and underside included, so they aren't the material's own. Those points omit Γ, so they can overstate even the slab's gap, and serve only to compare states. Where a molecule has no bound empty level, its LUMO is a state of its box. The dipole is the whole cell's, and is positive where its positive end is on top. Bader's charges are left out where their basins were doubtful, and on a slab with covalent bonds between like atoms, where their signs can mislead. Hirshfeld's are on another scale, and are usually several times smaller. ", "in_order": [{"state": "the surface before the step", "is": "a minimum", "lengths_Å": {"Si110–Si4": 2.47}, "bonded_neighbours_Å": {"Si3": "Si17 2.35, Si15 2.35, Si14 2.35", "Si4": "Si16 2.39, Si13 2.40, Si18 2.40, Si110 2.47", "Si110": "Si16 2.40, Si2 2.47, Si4 2.47, Si6 2.47"}, "hirshfeld_charges_e": {"Si3": -0.12, "Si4": 0.02, "Si110": 0.06}, "gap_eV": {"r²SCAN+rVV10": 0.78, "HSE06-D3(BJ)": 1.11}, "band_edges_from_the_vacuum_eV": {"r²SCAN+rVV10": {"highest_filled": -5.12, "lowest_empty": -4.34}, "HSE06-D3(BJ)": {"highest_filled": -5.26, "lowest_empty": -4.16}}, "dipole_e_Å": -0.23}, {"state": "the arriving gas", "is": "a molecule of SiHCl₃", "lengths_Å": {"Si112–H116": 1.47}, "stiff_vibrations_per_cm": [2299], "bonded_neighbours_Å": {"Si112": "H116 1.47, Cl113 2.03, Cl115 2.03, Cl114 2.03", "H116": "Si112 1.47"}, "hirshfeld_charges_e": {"Si112": 0.35, "H116": -0.06}, "homo_lumo_gap_eV": {"r²SCAN+rVV10": 7.49, "HSE06-D3(BJ)": 8.24}}, {"state": "the adsorbed complex", "is": "a minimum off the path, the lowest that was found with the gas whole, which may lie at another site", "energy_eV": -0.43, "lengths_Å": {"Si112–H116": 1.47, "Cl113–Si4": 3.53, "H116–Si3": 2.87}, "stiff_vibrations_per_cm": [2267], "bonded_neighbours_Å": {"Si3": "Si17 2.35, Si14 2.35, Si15 2.35", "Si4": "Si16 2.39, Si13 2.40, Si18 2.40, Si110 2.47", "Si112": "H116 1.47, Cl114 2.03, Cl115 2.03, Cl113 2.04", "Cl113": "Si112 2.04", "H116": "Si112 1.47"}, "hirshfeld_charges_e": {"Si3": -0.11, "Si4": 0.01, "Si112": 0.32, "Cl113": -0.07, "H116": -0.08}, "gap_eV": {"r²SCAN+rVV10": 0.78, "HSE06-D3(BJ)": 1.09}, "dipole_e_Å": -0.3}, {"state": "the path's start", "is": "a minimum", "energy_eV": -0.4, "lengths_Å": {"Si112–Si3": 4.23, "H116–Si110": 3.38, "Si112–H116": 1.47, "Si110–Si4": 2.47}}, {"state": "the saddle", "is": "a saddle", "energy_eV": -0.07, "lengths_Å": {"Si112–Si3": 2.49, "H116–Si110": 2.47, "Si112–H116": 1.52, "Si110–Si4": 2.49}, "angles_deg": {"H116–Si112–Si3": 77, "Si112–H116–Si110": 165, "Si4–Si110–H116": 164}, "stiff_vibrations_per_cm": [1851], "bonded_neighbours_Å": {"Si3": "Si14 2.33, Si15 2.34, Si17 2.34, Si112 2.49", "Si4": "Si16 2.39, Si18 2.40, Si13 2.40, Si110 2.49", "Si110": "Si16 2.42, Si6 2.46, Si2 2.46, Si4 2.49", "Si112": "H116 1.52, Cl114 2.08, Cl113 2.12, Cl115 2.14, Si3 2.49", "H116": "Si112 1.52"}, "hirshfeld_charges_e": {"Si3": -0.04, "Si4": 0.02, "Si110": 0.11, "Si112": 0.23, "H116": -0.11}, "gap_eV": {"r²SCAN+rVV10": 0.72, "HSE06-D3(BJ)": 1.08}, "dipole_e_Å": -0.92}, {"state": "the path's end", "is": "a minimum", "energy_eV": -2.17, "lengths_Å": {"Si112–Si3": 2.34, "H116–Si110": 1.5, "Si112–H116": 4.45, "Si110–Si4": 2.45}, "stiff_vibrations_per_cm": [2127], "bonded_neighbours_Å": {"Si3": "Si15 2.34, Si17 2.34, Si14 2.34, Si112 2.34", "Si4": "Si16 2.36, Si13 2.42, Si18 2.42, Si110 2.45", "Si110": "H116 1.50, Si2 2.45, Si6 2.45, Si4 2.45, Si16 2.68", "Si112": "Cl114 2.05, Cl113 2.05, Cl115 2.05, Si3 2.34", "H116": "Si110 1.50"}, "hirshfeld_charges_e": {"Si3": -0.02, "Si4": 0.0, "Si110": 0.1, "Si112": 0.26, "H116": -0.07}, "gap_eV": {"r²SCAN+rVV10": 0.7, "HSE06-D3(BJ)": 1.02}, "dipole_e_Å": -0.28}]}, "structures": {"about": "Positions in Å of the reacting groups and the atoms that hold them, with the vacuum along +z. The slab is periodic in its plane, so two bonded atoms may be printed a cell apart. The minima and saddles are r²SCAN+rVV10's.", "the path's start": "Si2 8.94 0.09 17.56; Si3 5.55 1.92 18.16; Si4 12.10 1.92 17.56; Si6 8.93 3.75 17.56; Si13 13.25 -0.12 17.05; Si14 6.59 0.12 17.05; Si15 3.48 1.92 17.05; Si16 9.99 1.93 16.44; Si17 6.59 3.72 17.05; Si18 13.25 3.97 17.05; Si110 9.99 1.92 18.84; Si112 7.00 -0.17 21.54; Cl113 7.84 -0.21 23.39; Cl114 7.63 -1.81 20.51; Cl115 4.98 -0.24 21.73; H116 7.40 1.04 20.82", "the saddle": "Si2 8.96 0.10 17.59; Si3 5.55 1.91 17.91; Si4 12.11 1.93 17.59; Si6 8.95 3.75 17.58; Si13 13.24 -0.12 17.06; Si14 6.63 0.05 17.01; Si15 3.38 1.93 17.04; Si16 10.00 1.92 16.46; Si17 6.62 3.79 17.01; Si18 13.24 3.97 17.05; Si110 9.97 1.93 18.88; Si112 6.27 1.98 20.29; Cl113 7.30 2.78 21.97; Cl114 5.98 -0.01 20.80; Cl115 4.46 3.03 20.74; H116 7.59 2.01 19.53", "the path's end": "Si2 9.02 0.18 17.64; Si3 5.55 1.92 17.72; Si4 11.99 1.92 17.64; Si6 9.02 3.67 17.64; Si13 13.20 -0.09 17.08; Si14 6.70 0.01 17.02; Si15 3.33 1.92 17.00; Si16 9.99 1.92 16.38; Si17 6.69 3.84 17.02; Si18 13.20 3.94 17.08; Si110 9.99 1.92 19.06; Si112 5.54 1.93 20.06; Cl113 6.48 3.59 20.81; Cl114 6.50 0.29 20.83; Cl115 3.63 1.92 20.81; H116 9.96 1.92 20.56"}, "notes_on_the_results": {"doubts": ["One of the potential's lowest adsorbed complexes reacted as DFT relaxed it, by this step or another, so there may be a way with no barrier, or a deeper well before the saddle."]}, "run_times": ["relaxations with the learned potential PET-MAD and D3(BJ) (111 atoms): 51 s on 8 vCPUs (AMD EPYC).", "search for the step's paths with the learned potential PET-MAD and D3(BJ) (116 atoms): 1,777 s on 16 vCPUs (Intel Xeon).", "r²SCAN+rVV10 relaxation in VASP, with the learned potential PET-MAD choosing the steps, 4 runs (111 to 116 atoms): 996 to 5,709 s each on 32 vCPUs (AMD EPYC, Intel Xeon).", "r²SCAN+rVV10 single point in VASP, after a rough start in RPBE, 7 runs (111 to 116 atoms): 579 to 1,145 s each on 32 vCPUs (AMD EPYC, Intel Xeon).", "r²SCAN+rVV10 relaxation of a molecule in VASP, with the learned potential PET-MAD choosing the steps (5 atoms): 155 s on 8 vCPUs (AMD EPYC).", "r²SCAN+rVV10 single point of a molecule in VASP, after a rough start in RPBE (5 atoms): 99 s on 8 vCPUs (Intel Xeon).", "r²SCAN+rVV10 search for saddles and their ends in VASP, with the learned potential PET-MAD choosing the steps (116 atoms): 25,934 s on 32 vCPUs (AMD EPYC).", "rev-vdW-DF2 single point of a molecule in VASP, after a rough start in RPBE (5 atoms): 40 s on 8 vCPUs (AMD EPYC).", "RPBE single point of a molecule in VASP, after a rough start in RPBE (5 atoms): 23 s on 8 vCPUs (AMD EPYC).", "HSE06-D3(BJ) single point of a molecule in VASP, after a rough start in RPBE (5 atoms): 32 s on 8 vCPUs (AMD EPYC).", "rev-vdW-DF2 single point in VASP, after a rough start in RPBE, 4 runs (111 to 116 atoms): 421 to 499 s each on 32 vCPUs (AMD EPYC, Intel Xeon).", "RPBE single point in VASP, after a rough start in RPBE, 4 runs (111 to 116 atoms): 174 to 323 s each on 32 vCPUs (AMD EPYC, Intel Xeon).", "HSE06-D3(BJ) single point in VASP, after a rough start in RPBE, 4 runs (111 to 116 atoms): 2,465 to 9,464 s each on 32 vCPUs (AMD EPYC, Intel Xeon).", "r²SCAN+rVV10 force constants by finite differences in VASP, 4 runs (111 to 116 atoms): 9,154 to 20,028 s each on 32 vCPUs (AMD EPYC, Intel Xeon).", "r²SCAN+rVV10 force constants by finite differences in VASP (5 atoms): 983 s on 8 vCPUs (AMD EPYC)."]}